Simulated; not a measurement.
{"material": "amorphous SiO₂/largely crystalline HfO₂ with an oxide layer of 75% Dy and 25% Sn", "family": "dipole layers between amorphous silica and largely crystalline hafnia", "design": {"dopant": "Dy", "codopant": "Sn", "share": 25}, "added_cations_1e14_per_cm2": {"Dy": 5.44, "Sn": 1.81}, "method": "Learned potentials made this structure. NEP89 quenched the two films, and PET-MAD relaxed them, and then, with every mass set to 25 u, melted the middle of the stack at 5000 K, held it at 3200 K for 4.5 ps, cooled it to 1400 K in 9 ps and then to 100 K, and relaxed it. r²SCAN in our DFT code at 500 eV (PAW, Γ point, dipole correction) then relaxed it for up to 12 steps, towards 0.12 eV/Å. Atoms tagged 0 stayed where the potentials put them, and those tagged 2 moved as one body. The undoped stacks' and crystalline oxides' values were calculated beforehand in our DFT code, with the same PAW files. A threshold shift is the vacuum step of a blank, which is the same stack with a layer of HfO₂, less this stack's. The learned potential is poor for open 4f shells, so it melted Y in place of Dy, and only the DFT relaxation tells the two apart. There Dy is trivalent, with its 4f electrons held in the core, so their levels are left out of the gap.", "check_against_measurements": "This method missed its check: for six elements, differences between mean shifts were 0.32 V off, where 0.25 was allowed and predicting no change gives 0.44. That supports a large change's direction, and not its size. The other quantities are unchecked. Measured with Dy alone, in other stacks: about −0.25 V from a 1 nm cap, of which an unknown share reached the interface (Van Elshocht et al., Journal of Vacuum Science and Technology B 27, 209, 2009). No measured shift was compared for Sn.", "limits": "There is no silicon channel, gate metal or fixed charge, and the layer was put at the interface by hand. The potentials have no explicit long-range electrostatics. PET-MAD's energies favour large dipoles more than r²SCAN's do, so it probably exaggerates differences between layers. The slab's free faces can set its gap. The melt's height is fixed by an assumed volume for each oxide, which the added thickness mostly repeats.", "note": "This is one small glass. Its step scatters from glass to glass by 0.6 to 1.2 V, depending on the layer, so only the mean of many is a prediction. A state's shares are as our DFT code divides it among the atoms, and another division would give other shares.", "caution": "Some of these results are doubtful; see the notes after them.", "zero_of_the_shifts": "The blank only adds HfO₂ to HfO₂, which should shift nothing, yet its vacuum step lies 0.26 ± 0.05 V from that of the stack with no layer, for an unknown cause. So the zero of these shifts is unsure by about that much, and those from the blank were mostly more negative than the measured ones. This layer's mean shift is negative from the blank and positive from the stack with no layer, so the calculation doesn't show which way it moves a threshold.", "threshold_shift_of_all_cells_V": {"mean": -0.245, "standard_error": 0.073, "cells": 123, "mean_from_the_stack_with_no_layer": 0.01}, "r2SCAN": {"vacuum_step_hafnia_less_silica_eV": -0.211, "slab_gap_eV": 3.0, "highest_filled_state_shares": {"O": 0.96, "Si": 0.0, "Hf": 0.04, "Sn": 0.0, "Dy": 0.0}, "lowest_empty_state_shares": {"O": 0.59, "Si": 0.07, "Hf": 0.02, "Sn": 0.3, "Dy": 0.03}, "threshold_shift_V": -1.412, "largest_force_left_eV_per_angstrom": 0.09, "dopants": {"Dy": {"effective_coordination_number": 5.44, "oxygen_bond_angstrom": 2.271, "share_of_its_oxygens_on_Si": 0.46, "share_of_its_oxygens_on_Hf": 0.54}, "Sn": {"effective_coordination_number": 5.27, "oxygen_bond_angstrom": 2.052, "share_of_its_oxygens_on_Si": 0.64, "share_of_its_oxygens_on_Hf": 0.27}}, "Si_O_Si_bridges": 41, "oxygens_on_one_Si": 14, "O_O_bonds": 0}, "structure_from_the_learned_potentials": {"cell_angstrom": [10.5, 10.5, 29.0], "elements": "O Si O Si O O O Si Si Si Si O O O O O O O Si O O O O O O O O Si Si O O O Si Si Si Si O O O O O Si O Si Si O O Si O O O Si Si Si O O Si O O O O O O O O O O Si Si O O Si O O O O Hf O Hf O Hf O O O O O O O Hf O O O O Hf O Hf Hf Hf Hf Hf O O O O O O O O Hf Hf O O O O O O O O Hf Hf O O Hf O Hf O O Hf O Hf O Hf O O Hf O Hf O Hf Hf O Hf O O Sn Dy O Dy Dy O Dy O O Dy Sn Dy O O O O O O O O O", "tags": "111000110111011110001100110111010010110011110001111000000001000001000001122112111111121221121221221122221211112111222112122222222112112122121122111111111111111111111", "positions_angstrom": [[1.243, 7.024, 10.528], [1.951, 2.939, 13.976], [6.544, 2.67, 9.756], [8.991, 2.382, 6.286], [5.299, 9.043, 7.185], [9.316, 6.219, 5.2], [3.747, 10.443, 13.291], [9.199, 1.711, 11.319], [4.609, 7.704, 7.768], [1.248, 3.451, 11.008], [6.498, 2.574, 11.389], [3.595, 2.74, 14.168], [9.418, 9.768, 7.547], [5.9, 10.175, 14.972], [6.918, 5.64, 9.613], [2.844, 1.313, 10.682], [4.257, 5.175, 9.54], [3.86, 3.095, 8.073], [1.38, 1.75, 6.644], [6.755, 5.609, 5.192], [2.17, 2.953, 12.292], [4.904, 7.619, 9.349], [10.026, 8.776, 5.198], [5.055, 3.831, 5.933], [5.881, 1.112, 11.786], [8.538, 1.063, 9.975], [8.08, 2.36, 7.639], [5.426, 6.196, 9.991], [10.475, 6.079, 11.041], [1.996, 3.977, 9.687], [10.437, 7.407, 7.397], [5.372, 3.495, 12.156], [5.292, 5.45, 5.866], [2.692, 6.386, 6.217], [2.529, 0.605, 9.277], [8.342, 5.941, 8.825], [5.324, 6.408, 11.584], [9.628, 5.595, 9.721], [0.071, 2.704, 6.558], [8.96, 0.892, 5.581], [0.056, 2.406, 10.757], [4.667, 9.443, 14.258], [9.552, 6.651, 12.23], [1.107, 8.657, 10.519], [9.948, 10.167, 6.049], [8.339, 5.241, 7.384], [8.464, 3.611, 5.366], [7.446, 1.595, 8.906], [9.428, 0.618, 12.42], [1.09, 9.174, 12.019], [8.069, 2.859, 11.904], [4.161, 2.634, 6.551], [5.199, 0.071, 7.7], [8.218, 5.172, 5.766], [0.951, 0.298, 6.046], [2.693, 2.35, 5.879], [10.4, 7.28, 5.766], [2.547, 5.174, 7.31], [3.906, 0.121, 8.678], [10.041, 8.759, 9.937], [8.208, 7.57, 8.666], [5.4, 6.366, 7.233], [3.919, 6.022, 5.182], [6.625, 0.3, 8.407], [1.715, 1.569, 8.208], [1.851, 9.623, 9.488], [4.995, 1.237, 6.574], [9.597, 8.398, 8.397], [3.162, 4.442, 8.637], [3.12, 7.67, 7.111], [1.366, 6.71, 5.365], [6.197, 7.265, 12.664], [6.228, 1.576, 17.536], [1.811, 9.696, 23.813], [1.812, 6.198, 23.818], [7.044, 4.211, 15.459], [1.838, 2.584, 18.661], [1.81, 2.696, 23.814], [6.964, 10.192, 16.648], [3.582, 3.462, 18.698], [4.977, 0.833, 19.073], [8.552, 2.67, 19.016], [0.921, 9.913, 16.306], [5.265, 6.205, 20.139], [8.258, 9.98, 19.277], [4.216, 4.448, 21.804], [0.979, 4.461, 18.551], [9.466, 4.454, 21.803], [2.962, 7.947, 23.389], [5.456, 9.747, 20.206], [0.299, 9.715, 20.113], [9.47, 7.946, 21.804], [5.461, 9.678, 17.824], [2.959, 0.946, 23.386], [6.737, 0.949, 22.001], [9.774, 4.442, 19.56], [0.376, 9.696, 22.284], [5.627, 6.198, 22.288], [5.406, 7.981, 19.152], [9.162, 8.133, 19.676], [9.463, 0.953, 21.801], [1.491, 4.448, 21.999], [9.503, 9.7, 23.752], [9.501, 2.7, 23.754], [5.21, 7.059, 17.337], [9.504, 6.198, 23.76], [8.046, 8.467, 16.428], [10.364, 8.259, 18.071], [1.468, 9.615, 18.337], [5.112, 4.287, 19.518], [6.741, 4.449, 21.998], [0.543, 4.728, 11.702], [0.37, 2.651, 20.194], [1.189, 1.5, 14.339], [4.213, 0.948, 21.804], [7.064, 6.198, 23.817], [4.254, 9.699, 23.762], [6.388, 4.398, 18.041], [7.712, 3.032, 17.118], [8.208, 0.948, 23.386], [2.978, 8.284, 18.224], [4.254, 6.195, 23.757], [8.213, 7.947, 23.388], [1.496, 7.947, 21.998], [2.959, 4.446, 23.388], [7.06, 2.7, 23.815], [6.744, 7.946, 22.0], [5.623, 2.699, 22.288], [7.062, 9.696, 23.814], [9.407, 0.978, 19.704], [7.381, 7.428, 18.978], [5.624, 9.697, 22.289], [5.673, 2.493, 20.161], [9.478, 3.197, 15.839], [0.374, 2.698, 22.285], [9.321, 6.226, 15.469], [8.211, 4.448, 23.387], [1.488, 0.947, 21.997], [0.018, 1.453, 16.141], [0.376, 6.199, 22.288], [2.944, 0.696, 18.759], [10.049, 8.075, 16.02], [4.218, 7.953, 21.807], [4.25, 2.697, 23.756], [3.358, 7.268, 16.456], [9.172, 8.969, 12.297], [1.1, 4.201, 14.394], [8.765, 4.998, 13.848], [7.285, 6.248, 16.949], [3.43, 8.943, 15.248], [0.496, 4.84, 16.428], [1.503, 2.702, 16.712], [1.353, 6.968, 16.14], [5.18, 4.521, 14.294], [4.027, 1.712, 12.283], [1.626, 9.828, 14.052], [8.926, 4.941, 17.795], [8.542, 0.986, 16.529], [10.102, 8.957, 14.274], [6.831, 6.057, 13.596], [10.135, 6.318, 20.134], [5.088, 8.063, 13.552], [0.312, 1.004, 18.192], [7.207, 8.313, 12.072], [3.896, 5.734, 15.35]]}, "structure_after_r2SCAN": {"cell_angstrom": [10.5, 10.5, 29.0], "elements": "O Si O Si O O O Si Si Si Si O O O O O O O Si O O O O O O O O Si Si O O O Si Si Si Si O O O O O Si O Si Si O O Si O O O Si Si Si O O Si O O O O O O O O O O Si Si O O Si O O O O Hf O Hf O Hf O O O O O O O Hf O O O O Hf O Hf Hf Hf Hf Hf O O O O O O O O Hf Hf O O O O O O O O Hf Hf O O Hf O Hf O O Hf O Hf O Hf O O Hf O Hf O Hf Hf O Hf O O Sn Dy O Dy Dy O Dy O O Dy Sn Dy O O O O O O O O O", "tags": "111000110111011110001100110111010010110011110001111000000001000001000001122112111111121221121221221122221211112111222112122222222112112122121122111111111111111111111", "positions_angstrom": [[1.228, 7.046, 10.513], [2.001, 3.124, 13.912], [6.531, 2.693, 9.702], [8.991, 2.382, 6.286], [5.299, 9.043, 7.185], [9.316, 6.219, 5.2], [3.677, 10.655, 13.244], [9.188, 1.787, 11.314], [4.609, 7.704, 7.768], [1.229, 3.52, 10.978], [6.489, 2.659, 11.336], [3.632, 2.888, 14.109], [9.418, 9.768, 7.547], [5.841, 10.354, 14.924], [6.915, 5.655, 9.633], [2.842, 1.36, 10.658], [4.257, 5.173, 9.546], [3.86, 3.095, 8.073], [1.38, 1.75, 6.644], [6.755, 5.609, 5.192], [2.236, 3.105, 12.217], [4.894, 7.618, 9.348], [10.026, 8.776, 5.198], [5.055, 3.831, 5.933], [5.868, 1.214, 11.773], [8.538, 1.093, 9.982], [8.08, 2.36, 7.639], [5.417, 6.204, 10.009], [10.445, 6.121, 11.032], [1.959, 4.016, 9.642], [10.437, 7.407, 7.397], [5.363, 3.617, 12.041], [5.292, 5.45, 5.866], [2.692, 6.386, 6.217], [2.532, 0.616, 9.277], [8.342, 5.941, 8.825], [5.288, 6.455, 11.602], [9.638, 5.596, 9.695], [0.071, 2.704, 6.558], [8.96, 0.892, 5.581], [0.064, 2.442, 10.758], [4.603, 9.659, 14.197], [9.491, 6.734, 12.161], [1.109, 8.679, 10.504], [9.948, 10.167, 6.049], [8.339, 5.241, 7.384], [8.464, 3.611, 5.366], [7.442, 1.598, 8.903], [9.399, 0.718, 12.443], [1.067, 9.228, 11.981], [8.057, 2.949, 11.834], [4.161, 2.634, 6.551], [5.199, 0.071, 7.7], [8.218, 5.172, 5.766], [0.951, 0.298, 6.046], [2.693, 2.35, 5.879], [10.4, 7.28, 5.766], [2.547, 5.174, 7.31], [3.906, 0.121, 8.678], [10.042, 8.781, 9.918], [8.208, 7.57, 8.666], [5.4, 6.366, 7.233], [3.919, 6.022, 5.182], [6.625, 0.3, 8.407], [1.715, 1.569, 8.208], [1.847, 9.638, 9.465], [4.995, 1.237, 6.574], [9.597, 8.398, 8.397], [3.162, 4.442, 8.637], [3.12, 7.67, 7.111], [1.366, 6.71, 5.365], [6.121, 7.458, 12.614], [6.099, 1.844, 17.409], [1.594, 9.985, 23.608], [1.595, 6.487, 23.613], [6.872, 4.381, 15.271], [1.659, 2.845, 18.49], [1.592, 2.984, 23.609], [6.908, 10.442, 16.639], [3.394, 3.741, 18.484], [4.783, 1.116, 18.884], [8.36, 2.95, 18.852], [0.78, 10.188, 16.144], [5.09, 6.477, 19.946], [8.078, 10.294, 18.846], [3.999, 4.737, 21.599], [0.8, 4.726, 18.357], [9.249, 4.742, 21.598], [2.745, 8.236, 23.184], [5.288, 10.052, 20.022], [0.051, 10.005, 19.915], [9.252, 8.235, 21.6], [5.282, 9.964, 17.665], [2.741, 1.235, 23.182], [6.52, 1.238, 21.796], [9.594, 4.714, 19.348], [0.159, 9.985, 22.079], [5.41, 6.486, 22.084], [5.206, 8.272, 19.014], [8.995, 8.399, 19.468], [9.246, 1.241, 21.596], [1.274, 4.737, 21.794], [9.285, 9.989, 23.547], [9.283, 2.989, 23.549], [5.057, 7.344, 17.204], [9.287, 6.487, 23.555], [7.936, 8.694, 16.286], [10.242, 8.505, 17.903], [1.297, 9.895, 18.161], [4.924, 4.568, 19.312], [6.524, 4.738, 21.793], [0.502, 4.769, 11.686], [0.174, 2.917, 19.992], [1.147, 1.731, 14.203], [3.995, 1.236, 21.599], [6.846, 6.486, 23.612], [4.036, 9.988, 23.557], [6.2, 4.672, 17.838], [7.536, 3.301, 16.948], [7.991, 1.237, 23.181], [2.811, 8.555, 18.085], [4.036, 6.484, 23.552], [7.995, 8.236, 23.183], [1.279, 8.236, 21.793], [2.742, 4.734, 23.183], [6.843, 2.989, 23.61], [6.526, 8.235, 21.795], [5.406, 2.988, 22.083], [6.845, 9.985, 23.61], [9.208, 1.254, 19.49], [7.207, 7.721, 18.799], [5.407, 9.986, 22.084], [5.468, 2.782, 19.961], [9.384, 3.511, 15.503], [0.156, 2.987, 22.08], [9.204, 6.435, 15.335], [7.993, 4.737, 23.182], [1.27, 1.236, 21.792], [-0.128, 1.726, 15.938], [0.158, 6.488, 22.083], [2.743, 0.965, 18.579], [9.907, 8.271, 15.87], [4.001, 8.242, 21.602], [4.033, 2.986, 23.551], [3.225, 7.509, 16.337], [9.118, 9.06, 12.186], [1.272, 4.455, 14.303], [8.583, 5.07, 13.842], [7.107, 6.53, 16.782], [3.337, 9.156, 15.144], [0.427, 5.092, 16.22], [1.345, 2.95, 16.544], [1.241, 7.212, 15.979], [5.036, 4.781, 14.131], [4.024, 1.851, 12.229], [1.539, 10.034, 13.965], [8.729, 5.159, 17.59], [8.392, 1.331, 16.317], [10.018, 9.126, 14.134], [6.732, 6.339, 13.651], [9.924, 6.602, 19.908], [4.99, 8.311, 13.406], [0.12, 1.283, 17.992], [7.136, 8.428, 11.912], [3.793, 5.96, 15.269]]}, "notes_on_the_results": {"known_limit": "Where our DFT code holds a lanthanide's 4f shell in the core, it uses pslibrary's PAW files with an added f projector. That projector was set by agreement with VASP, so a repeat in VASP isn't wholly independent. "}, "run_times": ["melt and quench of 2 cells with the learned potential PET-MAD, 64 runs (165 atoms): 2,145 to 5,283 s each on 4 vCPUs (AMD EPYC, Intel Xeon).", "r²SCAN relaxation in our DFT code, 126 runs (165 atoms): 118 to 1,327 s each on 16 vCPUs (AMD EPYC, Intel Xeon).", "HSE06 single point in our DFT code, 4 runs (165 atoms): 868 to 1,175 s each on 16 vCPUs (AMD EPYC, Intel Xeon)."]}